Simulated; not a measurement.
{"formula": "ZrGe2", "space_group": "Cmcm", "property": "electric field gradients and quadrupole couplings", "method": {"name": "r²SCAN", "program": "dft", "known_error": "In our tests on 74 crystals, 83 quadrupole couplings of various elements lay typically 10% from the measured ones, and within 25% four times in five, though small ones can be far off."}, "notes": ["The gradients are for atoms at rest. Vzz is the tensor's principal value of largest size. A coupling is the size of eQVzz/h, for the isotope's tabulated quadrupole moment Q (Stone, IAEA, INDC(NDS)-0833, 2021). A site's number counts its element's sites in the structure's order."], "caution": "Some of these results are doubtful; see the notes after them.", "structure": {"cell": {"a": 3.815, "b": 15.235, "c": 3.77}, "sites": [["Zr", "4c", 0, 0.1062, 0.25], ["Ge", "4c", 0, 0.4425, 0.25], ["Ge", "4c", 0, 0.7496, 0.25]], "relaxed_in": "r²SCAN", "starting_structure": "a measured one from the Crystallography Open Database"}, "values": {"sites": {"Zr": {"Vzz_1e21_V_per_m2": -1.7, "asymmetry": 0.32, "isotope": "91Zr", "quadrupole_coupling_size_MHz": 7.24, "highest_NQR_line_MHz": 2.13}, "Ge1": {"Vzz_1e21_V_per_m2": 13.2, "asymmetry": 0.53, "Vzz_axis": "along b", "isotope": "73Ge", "quadrupole_coupling_size_MHz": 62.4, "highest_NQR_line_MHz": 10.2}, "Ge2": {"Vzz_1e21_V_per_m2": -13.1, "asymmetry": 0.03, "Vzz_axis": "along b", "isotope": "73Ge", "quadrupole_coupling_size_MHz": 62.0, "highest_NQR_line_MHz": 10.3}}}, "ground_state": {"method": "r²SCAN", "program": "dft", "energy_above_hull_meV_per_atom": 0, "magnetic_order": "none"}, "notes_on_the_results": {"notes": ["By Löwdin's projections, Ge1's p orbital along the axis of Vzz holds 0.82 electrons, and the two across it 1.02 each on average; Ge2's p orbital along the axis of Vzz holds 1.10 electrons, and the two across it 0.83 each on average. These counts move charge from anions to cations, so they compare only between sites with like neighbours, and to about 0.03 electron. They can explain a change of tens of percent in a gradient, but no smaller one.", "At Zr, a coarser mesh of k-points may change the gradient by up to a quarter, or by 0.04 × 10²¹ V/m² where it is small."]}, "run_times": {"this_property": ["r²SCAN single point with electric field gradients (6 atoms, 3,528 k-points): 10 s on 16 vCPUs (AMD EPYC).", "r²SCAN single point with electric field gradients (6 atoms, 1,728 k-points): 45 s on 4 vCPUs (Intel Xeon).", "r²SCAN single point (6 atoms, 800 k-points): 36 s on 4 vCPUs (Intel Xeon).", "Together these used 8.1 vCPU-minutes."]}}